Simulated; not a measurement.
{"formula": "GeSb3Se6", "space_group": "R3", "property": "plasma frequency and Fermi velocity", "method": {"name": "r²SCAN+rVV10", "program": "The DFT code and BoltzTraP2 26.3.1", "known_error": "In our tests on 28 metals, its plasma frequencies missed the measured ones by 13% in the median and were mostly too high, most of all in the magnets Fe and FeSn, at 1.7 and 2.6 times the measured."}, "notes": ["BoltzTraP2 interpolated the bands from 120 irreducible k-points. The sums over the Fermi surface are at 300 K, without spin–orbit coupling. The plasma frequency is Drude's, unscreened. All electrons are taken to have one mean free path λ, which isn't calculated. Correlations that make electrons heavier are left out."], "values": {"plasma_frequency_eV": 1.59, "rms_fermi_velocity_1e5_m_per_s": 3.08, "resistivity_times_mean_free_path_1e-16_ohm_m2": 63.0, "lowest_plasma_frequency_eV": 1.16, "highest_plasma_frequency_eV": 1.76, "resistivity_times_mean_free_path_along_best_axis_1e-16_ohm_m2": 53.9, "resistivity_times_mean_free_path_along_worst_axis_1e-16_ohm_m2": 94.6}, "structure": {"cell": {"a": 6.81, "c": 22.416}, "sites": [["Ge", "3a", 0, 0, 0], ["Sb", "3a", 0, 0, 0.177], ["Sb", "3a", 0, 0, 0.5073], ["Sb", "3a", 0, 0, 0.6772], ["Se", "9b", -0.0024, 0.3573, 0.2812], ["Se", "9b", 0.0063, 0.6412, 0.7782]], "relaxed_in": "r²SCAN+rVV10", "starting_structure": "a calculated one from the Alexandria database"}, "ground_state": {"method": "r²SCAN+rVV10", "program": "dft", "energy_above_hull_meV_per_atom": 117, "magnetic_order": "none"}, "notes_on_the_results": {"notes": ["The plasma frequency is 1.76 eV in the ab plane and 1.16 along c, with a root mean square of 1.59. On their own k-mesh, these sums have 0.31 states per eV and atom at the Fermi level.", "The resistivity times λ is 53.9 × 10⁻¹⁶ Ω m² in the ab plane and 94.6 along c, with a harmonic mean of 63.0."]}, "run_times": {"this_property": ["r²SCAN+rVV10 single point with band energies, 3 runs (10 atoms, 196 k-points): from 13 s (bands at 43 k-points) to 35 s (bands at 320 k-points) on 16 vCPUs (AMD EPYC), summing to 69 s.", "BoltzTraP2, band interpolation and Boltzmann transport, 2 runs (10 atoms, 2 bands): 3 s (43 irreducible k-points) and 3 s (120 irreducible k-points) on 4 vCPUs (AMD EPYC).", "Together these used 19 vCPU-minutes."]}}